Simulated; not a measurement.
{"material": "amorphous SiO₂/largely crystalline HfO₂ with an oxide layer of 75% La and 25% Hg", "family": "dipole layers between amorphous silica and largely crystalline hafnia", "design": {"dopant": "La", "codopant": "Hg", "share": 25}, "added_cations_1e14_per_cm2": {"Hg": 1.81, "La": 5.44}, "method": "Learned potentials made this structure. NEP89 quenched the two films, and PET-MAD relaxed them, and then, with every mass set to 25 u, melted the middle of the stack at 5000 K, held it at 3200 K for 4.5 ps, cooled it to 1400 K in 9 ps and then to 100 K, and relaxed it. r²SCAN at 500 eV (PAW, Γ point, dipole correction) then relaxed it for up to 12 steps, towards 0.12 eV/Å. Atoms tagged 0 stayed where the potentials put them, and those tagged 2 moved as one body. The undoped stacks' and crystalline oxides' values were calculated beforehand in the DFT code, with the same PAW files. A threshold shift is the vacuum step of a blank, which is the same stack with a layer of HfO₂, less this stack's.", "check_against_measurements": "This method missed its check: for six elements, differences between mean shifts were 0.32 V off, where 0.25 was allowed and predicting no change gives 0.44. That supports a large change's direction, and not its size. The other quantities are unchecked. No measured shift was compared for Hg.", "limits": "There is no silicon channel, gate metal or fixed charge, and the layer was put at the interface by hand. The potentials have no explicit long-range electrostatics. PET-MAD's energies favour large dipoles more than r²SCAN's do, so it probably exaggerates differences between layers. The slab's free faces can set its gap. The melt's height is fixed by an assumed volume for each oxide, which the added thickness mostly repeats.", "note": "This is one small glass. Its step scatters from glass to glass by 0.6 to 1.2 V, depending on the layer, so only the mean of many is a prediction. A state's shares are as the DFT code divides it among the atoms, and another division would give other shares.", "zero_of_the_shifts": "The blank only adds HfO₂ to HfO₂, which should shift nothing, yet its vacuum step lies 0.26 ± 0.05 V from that of the stack with no layer, for an unknown cause. So the zero of these shifts is unsure by about that much, and those from the blank were mostly more negative than the measured ones.", "threshold_shift_of_all_cells_V": {"mean": -0.756, "standard_error": 0.068, "cells": 102, "mean_from_the_stack_with_no_layer": -0.483}, "r2SCAN": {"vacuum_step_hafnia_less_silica_eV": -1.346, "slab_gap_eV": 3.44, "highest_filled_state_shares": {"O": 0.93, "Si": 0.0, "Hf": 0.06, "La": 0.01, "Hg": 0.0}, "lowest_empty_state_shares": {"O": 0.48, "Si": 0.02, "Hf": 0.06, "La": 0.03, "Hg": 0.4}, "threshold_shift_V": -0.076, "largest_force_left_eV_per_angstrom": 0.098, "dopants": {"Hg": {"effective_coordination_number": 2.06, "oxygen_bond_angstrom": 2.033, "share_of_its_oxygens_on_Si": 0.75, "share_of_its_oxygens_on_Hf": 0.25}, "La": {"effective_coordination_number": 5.5, "oxygen_bond_angstrom": 2.428, "share_of_its_oxygens_on_Si": 0.35, "share_of_its_oxygens_on_Hf": 0.74}}, "Si_O_Si_bridges": 41, "oxygens_on_one_Si": 14, "O_O_bonds": 0}, "structure_from_the_learned_potentials": {"cell_angstrom": [10.5, 10.5, 30.0], "elements": "O O Si O O O O O O Si Si O Si Si Si O O O Si O O O Si O O O Si Si O O Si O O O Si O Si O O Si O O O O O Si O Si O Si Si O O Si Si Si O O O O O Si O O O O Si Si O O O O Hf Hf O Hf O O Hf O Hf O O Hf Hf O Hf O Hf O O O O O O Hf O O O O O Hf O Hf O O Hf Hf O O Hf O O O O O O O O O Hf O O O O Hf O O Hf Hf Hf O O Hf O Hf Hf O O O O O Hf O O O O O O La O La O La O Hg O O La O Hg La La", "tags": "1000010001111101010001000001111010010001110111011001110010010001001010101112121211112221212222111111221111212121222121221211221211112222222211221111111111111111111", "positions_angstrom": [[5.086, 4.071, 10.405], [2.27, 1.735, 8.682], [4.449, 5.534, 6.484], [8.019, 7.15, 5.491], [8.524, 3.012, 6.716], [0.586, 4.585, 10.785], [5.318, 6.712, 5.743], [0.569, 9.319, 8.932], [6.514, 10.289, 7.982], [2.986, 0.806, 9.815], [10.119, 9.986, 13.949], [5.901, 8.741, 10.121], [0.814, 1.255, 11.96], [2.338, 7.348, 18.457], [6.81, 8.898, 8.799], [8.154, 2.862, 13.699], [5.598, 1.404, 6.119], [8.326, 9.064, 9.421], [6.651, 0.181, 6.384], [6.735, 7.722, 7.689], [9.37, 0.597, 8.135], [3.948, 7.042, 18.553], [8.494, 4.187, 7.828], [1.124, 5.967, 8.607], [9.398, 8.479, 7.182], [2.342, 7.92, 7.46], [1.857, 1.486, 7.094], [9.874, 3.561, 10.475], [4.342, 1.442, 10.441], [2.301, 7.487, 13.509], [7.461, 3.458, 12.395], [7.057, 4.287, 8.529], [3.911, 5.581, 12.46], [2.818, 5.676, 6.39], [5.484, 4.293, 8.874], [10.358, 2.106, 10.97], [4.62, 2.615, 6.616], [8.17, 0.663, 5.947], [8.886, 5.684, 7.412], [5.614, 8.679, 11.731], [9.24, 8.657, 13.785], [6.705, 7.703, 12.476], [1.88, 10.378, 6.862], [4.067, 8.122, 11.845], [8.569, 4.044, 11.337], [0.792, 6.08, 10.184], [4.791, 5.529, 8.079], [3.058, 6.889, 12.184], [5.536, 9.959, 12.698], [1.972, 9.331, 8.095], [1.638, 6.504, 7.14], [6.402, 4.626, 12.844], [0.01, 10.432, 12.441], [4.812, 4.513, 13.297], [9.27, 1.555, 6.812], [6.573, 7.714, 6.069], [9.967, 6.953, 10.338], [0.367, 1.914, 6.535], [4.869, 4.063, 5.884], [6.611, 2.314, 11.568], [4.868, 2.918, 8.218], [9.285, 6.987, 6.53], [3.149, 9.836, 9.087], [5.181, 1.986, 17.843], [9.59, 3.572, 8.856], [6.321, 9.27, 5.597], [5.054, 2.647, 11.252], [9.541, 9.507, 8.438], [2.056, 0.606, 11.118], [3.066, 2.214, 6.297], [2.064, 6.72, 10.945], [0.346, 6.641, 6.139], [4.85, 4.848, 20.209], [8.524, 7.512, 17.565], [9.434, 0.707, 14.783], [3.103, 0.701, 22.971], [6.099, 0.392, 20.409], [8.352, 9.792, 22.493], [4.333, 1.644, 19.749], [6.601, 7.387, 24.506], [0.131, 4.822, 17.29], [10.421, 8.161, 18.37], [0.45, 3.55, 19.089], [8.056, 2.084, 15.51], [10.102, 5.948, 22.983], [3.098, 4.574, 24.456], [8.356, 3.284, 24.079], [3.206, 0.545, 20.938], [4.854, 8.535, 24.077], [4.761, 8.998, 15.439], [1.354, 7.064, 22.69], [4.851, 1.819, 22.686], [4.853, 7.066, 22.688], [3.1, 9.824, 24.439], [3.876, 10.485, 18.531], [6.691, 3.212, 18.166], [7.033, 7.193, 16.275], [0.985, 9.698, 14.867], [7.14, 3.639, 16.343], [9.045, 9.178, 16.544], [10.101, 7.386, 24.505], [3.102, 5.947, 22.983], [9.806, 2.994, 16.721], [1.588, 4.665, 20.33], [8.091, 8.368, 19.437], [1.603, 4.402, 16.14], [6.602, 5.951, 22.98], [9.837, 1.899, 18.593], [10.106, 2.134, 24.499], [6.615, 5.8, 20.834], [8.352, 8.538, 24.078], [3.179, 3.44, 19.93], [8.357, 4.543, 22.5], [1.356, 1.818, 22.681], [1.348, 9.79, 22.492], [9.941, 6.399, 16.201], [6.605, 9.83, 24.449], [5.631, 4.944, 18.354], [4.858, 9.791, 22.493], [10.107, 4.576, 24.457], [8.418, 5.043, 20.297], [3.102, 2.131, 24.506], [0.685, 0.745, 17.579], [8.337, 3.252, 19.534], [4.848, 4.54, 22.5], [4.852, 3.283, 24.081], [3.361, 0.864, 15.571], [6.603, 4.577, 24.451], [0.515, 9.403, 16.889], [7.502, 10.281, 19.146], [4.881, 0.173, 16.747], [9.505, 0.37, 19.921], [8.351, 7.067, 22.688], [10.104, 0.699, 22.973], [6.602, 2.137, 24.502], [1.353, 8.534, 24.077], [6.602, 0.701, 22.974], [3.105, 7.384, 24.509], [10.102, 9.828, 24.448], [8.354, 1.818, 22.686], [5.742, 3.088, 20.195], [3.146, 5.859, 20.902], [1.355, 3.283, 24.079], [1.353, 4.539, 22.498], [2.076, 8.308, 19.761], [4.576, 4.782, 14.841], [4.347, 3.035, 12.673], [8.848, 5.664, 18.453], [1.525, 5.888, 18.637], [3.373, 9.894, 13.792], [10.219, 5.802, 20.879], [4.963, 6.344, 16.448], [2.098, 8.046, 17.001], [1.481, 2.221, 15.486], [6.297, 9.553, 17.801], [8.439, 7.241, 11.545], [1.422, 1.97, 13.252], [6.521, 0.798, 15.522], [10.36, 8.62, 20.507], [8.0, 1.362, 17.837], [0.756, 6.87, 14.704], [7.13, 9.091, 14.747], [4.304, 8.954, 20.21]]}, "structure_after_r2SCAN": {"cell_angstrom": [10.5, 10.5, 30.0], "elements": "O O Si O O O O O O Si Si O Si Si Si O O O Si O O O Si O O O Si Si O O Si O O O Si O Si O O Si O O O O O Si O Si O Si Si O O Si Si Si O O O O O Si O O O O Si Si O O O O Hf Hf O Hf O O Hf O Hf O O Hf Hf O Hf O Hf O O O O O O Hf O O O O O Hf O Hf O O Hf Hf O O Hf O O O O O O O O O Hf O O O O Hf O O Hf Hf Hf O O Hf O Hf Hf O O O O O Hf O O O O O O La O La O La O Hg O O La O Hg La La", "tags": "1000010001111101010001000001111010010001110111011001110010010001001010101112121211112221212222111111221111212121222121221211221211112222222211221111111111111111111", "positions_angstrom": [[5.106, 4.051, 10.401], [2.27, 1.735, 8.682], [4.449, 5.534, 6.484], [8.019, 7.15, 5.491], [8.524, 3.012, 6.716], [0.614, 4.505, 10.764], [5.318, 6.712, 5.743], [0.569, 9.319, 8.932], [6.514, 10.289, 7.982], [2.995, 0.803, 9.804], [10.011, 9.761, 13.734], [5.854, 8.702, 10.072], [0.748, 1.149, 11.898], [2.093, 7.105, 18.329], [6.81, 8.898, 8.799], [8.188, 2.78, 13.645], [5.598, 1.404, 6.119], [8.322, 9.065, 9.423], [6.651, 0.181, 6.384], [6.735, 7.722, 7.689], [9.37, 0.597, 8.135], [3.686, 6.67, 18.51], [8.494, 4.187, 7.828], [1.124, 5.967, 8.607], [9.398, 8.479, 7.182], [2.342, 7.92, 7.46], [1.857, 1.486, 7.094], [9.876, 3.509, 10.464], [4.368, 1.414, 10.403], [2.324, 7.332, 13.543], [7.477, 3.402, 12.368], [7.057, 4.287, 8.529], [3.944, 5.523, 12.35], [2.818, 5.676, 6.39], [5.484, 4.293, 8.874], [10.316, 2.023, 10.908], [4.62, 2.615, 6.616], [8.17, 0.663, 5.947], [8.886, 5.684, 7.412], [5.536, 8.609, 11.666], [9.218, 8.38, 13.545], [6.594, 7.601, 12.395], [1.88, 10.378, 6.862], [3.987, 8.066, 11.782], [8.587, 4.011, 11.33], [0.751, 6.015, 10.173], [4.791, 5.529, 8.079], [3.029, 6.801, 12.163], [5.469, 9.896, 12.622], [1.972, 9.331, 8.095], [1.638, 6.504, 7.14], [6.416, 4.563, 12.826], [-0.004, 10.258, 12.265], [4.817, 4.471, 13.242], [9.27, 1.555, 6.812], [6.573, 7.714, 6.069], [9.886, 6.823, 10.288], [0.367, 1.914, 6.535], [4.869, 4.063, 5.884], [6.63, 2.268, 11.527], [4.868, 2.918, 8.218], [9.285, 6.987, 6.53], [3.149, 9.836, 9.087], [4.954, 1.889, 17.695], [9.59, 3.572, 8.856], [6.321, 9.27, 5.597], [5.077, 2.613, 11.219], [9.541, 9.507, 8.438], [2.081, 0.613, 11.118], [3.066, 2.214, 6.297], [1.974, 6.685, 10.975], [0.346, 6.641, 6.139], [4.485, 4.906, 19.863], [8.405, 7.385, 17.4], [9.078, 0.372, 14.466], [2.677, 0.633, 22.731], [5.842, 0.405, 20.401], [7.927, 9.725, 22.252], [4.042, 1.662, 19.593], [6.176, 7.32, 24.265], [-0.169, 4.614, 17.125], [10.312, 7.964, 18.183], [0.184, 3.357, 18.904], [7.956, 1.89, 15.392], [9.676, 5.881, 22.742], [2.673, 4.507, 24.216], [7.93, 3.216, 23.838], [2.843, 0.532, 20.7], [4.428, 8.468, 23.836], [4.642, 8.884, 15.36], [0.928, 6.997, 22.45], [4.425, 1.751, 22.445], [4.427, 6.999, 22.447], [2.675, 9.757, 24.199], [3.538, 10.502, 18.348], [6.444, 3.136, 17.985], [6.862, 7.225, 16.166], [0.845, 9.61, 14.728], [6.996, 3.408, 16.164], [8.983, 9.003, 16.326], [9.675, 7.319, 24.265], [2.677, 5.88, 22.742], [9.6, 2.722, 16.575], [1.24, 4.518, 20.152], [7.99, 8.284, 19.26], [1.314, 4.25, 15.965], [6.176, 5.883, 22.739], [9.604, 1.692, 18.524], [9.681, 2.066, 24.259], [6.214, 5.803, 20.594], [7.927, 8.471, 23.837], [2.878, 3.397, 19.653], [7.932, 4.475, 22.259], [0.931, 1.751, 22.44], [0.922, 9.722, 22.252], [9.762, 6.226, 16.014], [6.179, 9.763, 24.208], [5.49, 4.894, 18.078], [4.432, 9.724, 22.253], [9.682, 4.509, 24.216], [8.017, 4.972, 20.078], [2.677, 2.063, 24.265], [0.437, 0.528, 17.491], [8.082, 3.157, 19.354], [4.422, 4.473, 22.26], [4.426, 3.216, 23.84], [3.249, 0.722, 15.453], [6.177, 4.51, 24.21], [0.413, 9.217, 16.74], [7.261, 10.174, 19.199], [4.739, 0.052, 16.661], [9.298, 0.313, 19.999], [7.925, 7.0, 22.448], [9.679, 0.632, 22.732], [6.177, 2.069, 24.261], [0.927, 8.466, 23.837], [6.177, 0.634, 22.734], [2.679, 7.317, 24.268], [9.676, 9.761, 24.207], [7.928, 1.75, 22.446], [5.439, 3.139, 19.958], [2.722, 5.754, 20.697], [0.93, 3.215, 23.838], [0.927, 4.471, 22.257], [1.889, 8.148, 19.574], [4.52, 4.769, 14.765], [4.356, 2.988, 12.636], [8.57, 5.502, 18.217], [1.197, 5.711, 18.45], [3.271, 9.801, 13.67], [9.815, 5.713, 20.643], [4.73, 6.449, 16.279], [2.026, 7.813, 16.854], [1.355, 2.049, 15.468], [5.877, 9.406, 18.034], [8.345, 7.125, 11.482], [1.257, 1.839, 13.241], [6.408, 0.601, 15.5], [10.196, 8.484, 20.354], [7.784, 1.104, 17.824], [0.7, 6.688, 14.632], [7.089, 8.999, 14.557], [4.059, 8.969, 19.96]]}, "run_times": ["melt and quench of 2 cells with the learned potential PET-MAD, 64 runs (163 atoms): 2,840 to 6,545 s each on 4 vCPUs (AMD EPYC, Intel Xeon).", "r²SCAN relaxation, 112 runs (163 atoms): 130 to 1,193 s each on 16 vCPUs (AMD EPYC, Intel Xeon).", "HSE06 single point, 4 runs (163 atoms): 837 to 1,008 s each on 16 vCPUs (Intel Xeon)."]}